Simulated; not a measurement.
{"formula": "CePaO4", "space_group": "I4_1/amd", "property": "Bader charges", "method": {"name": "r²SCAN, with Bader's analysis of the density", "program": "our DFT code", "known_error": "In our tests on over 100 crystals, our DFT code's and VASP's mean charges of an element differed by 0.01 e in the median, and by about 0.3 e at most, in perchlorates, where our DFT code's match a calculation with all the electrons."}, "notes": ["A Bader charge is not an oxidation state: in a salt it's usually smaller, and in an alloy it also counts how the atoms share the space.", "Our own script averages the atoms' charges, and gives any maximum of the density on a bond between two like atoms of a non-metal or metalloid to those atoms.", "Electrons between the atoms, as in an electride, count as an atom's unless the density has a maximum there.", "The values leave out spin–orbit coupling.", "The remaining notes are on the crystal's structure and ground state.", "Few compounds of Pa have been made, so a missing competing phase is likelier than usual.", "r²SCAN leaves the 4f electron of trivalent Ce at the Fermi level, which can make an insulator a metal. A partly filled 4f shell has several states in r²SCAN, and a calculation can end in one that is up to 0.1 eV per atom above the lowest.", "Without a U, r²SCAN can turn an insulating oxide or halide with moments into a metal.", "r²SCAN can give a metal moments that are too large, or that the real one lacks, and can choose the wrong order."], "caution": "The crystal's structure or ground state is in some doubt; see the notes after the results.", "structure": {"origin_choice": 2, "cell": {"a": 5.498, "c": 10.873}, "sites": [["Ce", "4a", 0, 0.75, 0.125], ["Pa", "4b", 0, 0.25, 0.375], ["O", "16f", 0.2676, 0, 0]], "relaxed_in": "r²SCAN", "starting_structure": "a calculated one from the Materials Project"}, "values": {"mean_charges_e": {"Ce": 2.21, "Pa": 2.93, "O": -1.29}, "mean_basin_volumes_Å3": {"Ce": 16.2, "Pa": 15.4, "O": 12.7}}, "ground_state": {"method": "r²SCAN", "program": "our DFT code", "energy_above_hull_meV_per_atom": 21, "magnetic_order": "ferromagnetic", "kind_of_order_is_decided_in_this_method": false}, "notes_on_the_results": {"notes": ["The remaining notes are on the crystal's structure and ground state.", "The crystal lies 21 meV per atom above another structure of this formula, one from Alexandria in space group R-3m.", "The magnetic order is undecided, since the lowest states are too close to rank with confidence.", "In its magnetic order, a distortion strains the crystal by up to 0.3%, which is averaged out in the structure that is given.", "Spin–orbit coupling takes the ground state's density of states at the Fermi level from 0.32 to 0.39 per eV per atom."]}, "run_times": {"this_property": ["Our DFT code, r²SCAN single point with Bader charges (24 atoms, 300 k-points, spin-polarised): 3.3 min on 16 vCPUs (Intel Xeon)."]}}